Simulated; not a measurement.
{"formula": "PbVO3Cl", "space_group": "Pnma", "property": "the band gap as a Kohn–Sham gap plus an explicit derivative discontinuity", "method": {"name": "the GLLB-SC potential, starting from the crystal as relaxed in r²SCAN+rVV10", "program": "GPAW 26.7.0", "run_in": "GLLB-SC", "in_general": "Kuisma and colleagues' potential (2010) models exact exchange, and jumps when an electron is added. It runs self-consistently on the ground state's structure, in any antiferromagnetic order, without spin–orbit coupling. Against measured gaps (Tran and Blaha's list, 2017), at measured cells, ours err by 0.35 eV without bias for 29 common s–p semiconductors. They average 0.8 eV too high for 19 wide-gap insulators, and 0.9 too low for four copper(I) compounds. GPAW gives the levels and the discontinuity, and our own scripts find the band edges. Any check in JDFTx uses pseudopotentials from an atomic solver of our own, since it can't read GPAW's files."}, "values": {"band_gap_in_GLLB-SC_in_eV": 2.92, "excess_of_the_least_direct_gap_over_the_band_gap_in_GLLB-SC_in_eV": 0.07}, "structure": {"cell": {"a": 10.026, "b": 5.247, "c": 7.093}, "sites": [["Pb", "4c", 0.1743, 0.25, 0.1051], ["V", "4c", 0.0287, 0.25, 0.5684], ["O", "4c", 0.1404, 0.25, 0.7313], ["O", "8d", 0.0894, 0.0061, 0.3875], ["Cl", "4c", 0.3951, 0.25, 0.4461]], "relaxed_in": "r²SCAN+rVV10", "starting_structure": "a measured one from the Crystallography Open Database"}, "notes_on_the_results": {"notes": ["Band gap in GLLB-SC, by GPAW, on the structure that r²SCAN+rVV10 gave: 2.92 eV, indirect, from Γ to the zone-boundary point k = (0.5, 0, 0.5). The least direct gap is 2.99 eV, at Γ. Here k is in the reciprocal axes of the conventional cell.", "The Kohn–Sham levels lie 2.30 eV apart, and the derivative discontinuity raises the empty ones by 0.62 eV.", "Band gap in r²SCAN+rVV10 itself, by our DFT code in the ground state: 2.29 eV, indirect, from a point near k = (0.13, 0, 0) to the zone-boundary point k = (0.5, 0, 0.5)."]}, "run_times": {"this_calculation": ["GPAW, GLLB-SC ground state and band-edge search (24 atoms, 36 k-points): 13 min on 16 vCPUs (AMD EPYC)."]}}